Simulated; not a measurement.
{"formula": "C22H29BO4", "space_group": "P1", "property": "Bader charges", "method": {"name": "r²SCAN+rVV10, with Bader's analysis of the density", "program": "our DFT code", "known_error": "In our tests on over 100 crystals, our DFT code's and VASP's mean charges of an element differed by 0.01 e in the median, and by about 0.3 e at most, in perchlorates, where our DFT code's match a calculation with all the electrons."}, "notes": ["Sites are numbered by element in the order of the structure's list, and are given only where an element's atoms differ by 0.05 e or more.", "A Bader charge is not an oxidation state: in a salt it's usually smaller, and in an alloy it also counts how the atoms share the space.", "Our own script averages the atoms' charges, and gives any maximum of the density on a bond between two like atoms of a non-metal or metalloid to those atoms.", "The remaining notes are on the crystal's structure and ground state.", "In a crystal of molecules, the gap in r²SCAN+rVV10 was typically 35 to 45% narrower than by G₀W₀ in our tests."], "structure": {"cell": {"a": 6.132, "b": 9.086, "c": 10.064, "alpha": 69.05, "beta": 74.21, "gamma": 71.61}, "sites": [["C", "1a", 0, 0, 0], ["C", "1a", -0.0023, 0.2144, 0.3097], ["C", "1a", 0.0307, 0.7682, 0.2227], ["C", "1a", 0.0537, 0.5297, 0.4541], ["C", "1a", 0.1047, 0.0906, 0.8713], ["C", "1a", 0.1165, 0.103, 0.4424], ["C", "1a", 0.1351, 0.865, 0.0911], ["C", "1a", 0.161, 0.6343, 0.3105], ["C", "1a", 0.1696, 0.2361, 0.1671], ["C", "1a", 0.1672, 0.6384, 0.8822], ["C", "1a", 0.197, 0.4945, 0.5706], ["C", "1a", 0.3237, 0.968, 0.4116], ["C", "1a", 0.3498, 0.0514, 0.8287], ["C", "1a", 0.383, 0.8245, 0.0473], ["C", "1a", 0.4059, 0.5273, 0.8574], ["C", "1a", 0.4067, 0.593, 0.2636], ["C", "1a", 0.4863, 0.9212, 0.915], ["C", "1a", 0.5139, 0.6854, 0.1374], ["C", "1a", 0.686, 0.5169, 0.6416], ["C", "1a", 0.7892, 0.1669, 0.2995], ["C", "1a", 0.8006, 0.6172, 0.5018], ["C", "1a", 0.9449, 0.0346, 0.5741], ["H", "1a", -0.0016, 0.1908, 0.8008], ["H", "1a", 0.0339, 0.9767, 0.6667], ["H", "1a", 0.0562, 0.6417, 0.8123], ["H", "1a", 0.0838, 0.5962, 0.9948], ["H", "1a", 0.0791, 0.3274, 0.082], ["H", "1a", 0.1142, 0.4285, 0.6763], ["H", "1a", 0.1818, 0.7613, 0.8618], ["H", "1a", 0.2125, 0.6081, 0.5776], ["H", "1a", 0.2378, 0.1236, 0.1373], ["H", "1a", 0.2682, 0.8851, 0.3784], ["H", "1a", 0.3154, 0.2771, 0.1727], ["H", "1a", 0.3721, 0.4194, 0.5481], ["H", "1a", 0.4003, 0.4104, 0.8532], ["H", "1a", 0.3964, 0.8992, 0.51], ["H", "1a", 0.4288, 0.124, 0.7265], ["H", "1a", 0.4597, 0.0146, 0.3264], ["H", "1a", 0.5052, 0.5062, 0.9406], ["H", "1a", 0.5146, 0.487, 0.3282], ["H", "1a", 0.6749, 0.89, 0.8821], ["H", "1a", 0.6501, 0.173, 0.393], ["H", "1a", 0.7025, 0.6511, 0.1058], ["H", "1a", 0.6926, 0.6398, 0.4224], ["H", "1a", 0.7202, 0.2483, 0.2023], ["H", "1a", 0.7914, 0.7352, 0.5114], ["H", "1a", 0.7963, 0.1307, 0.5992], ["H", "1a", 0.8111, 0.0298, 0.0324], ["H", "1a", 0.8424, 0.0435, 0.2913], ["H", "1a", 0.842, 0.8032, 0.2516], ["H", "1a", 0.8821, 0.9438, 0.5572], ["B", "1a", 0.0532, 0.368, 0.4274], ["O", "1a", 0.1959, 0.2184, 0.478], ["O", "1a", 0.5337, 0.6091, 0.7205], ["O", "1a", 0.7239, 0.3699, 0.6767], ["O", "1a", 0.9168, 0.3714, 0.3381]], "relaxed_in": "r²SCAN+rVV10", "starting_structure": "a measured one from the Crystallography Open Database"}, "values": {"mean_charges_e": {"C": 0.08, "H": 0.03, "B": 2.26, "O": -1.27}, "charges_of_unlike_sites_e": {"C1": -0.05, "C2": 0.47, "C3": -0.06, "C4": -0.56, "C5": -0.05, "C6": 0.46, "C7": -0.02, "C8": -0.04, "C9": -0.02, "C10": -0.01, "C11": -0.02, "C12": -0.02, "C13": -0.04, "C14": -0.02, "C15": 0.42, "C16": -0.06, "C17": -0.05, "C18": -0.06, "C19": 1.63, "C20": -0.02, "C21": 0.0, "C22": -0.02, "H1": 0.09, "H2": 0.03, "H3": 0.01, "H4": 0.03, "H5": 0.01, "H6": 0.01, "H7": 0.04, "H8": 0.0, "H9": 0.03, "H10": 0.02, "H11": 0.01, "H12": 0.03, "H13": 0.07, "H14": 0.03, "H15": 0.06, "H16": 0.02, "H17": 0.04, "H18": 0.08, "H19": 0.05, "H20": 0.04, "H21": 0.05, "H22": 0.06, "H23": 0.01, "H24": 0.03, "H25": 0.04, "H26": 0.04, "H27": 0.02, "H28": 0.04, "H29": 0.0, "O1": -1.34, "O2": -1.15, "O3": -1.24, "O4": -1.35}, "mean_basin_volumes_Å3": {"C": 9.5, "H": 6.8, "B": 2.0, "O": 15.5}}, "ground_state": {"method": "r²SCAN+rVV10", "program": "our DFT code", "energy_above_hull_meV_per_atom": 133, "magnetic_order": "none"}, "notes_on_the_results": {"notes": ["The basins leave out 4% of the cell, where the density is under 0.001 electrons per bohr³."]}, "run_times": {"this_property": ["Our DFT code, r²SCAN+rVV10 single point with Bader charges (56 atoms, 90 k-points): 50 s on 16 vCPUs (Intel Xeon)."]}}